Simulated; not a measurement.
{"formula": "WIr", "space_group": "Pmma", "property": "lattice thermal conductivity", "of": {"temperature_K": 600}, "method": {"name": "the phonons' Boltzmann equation with three-phonon, four-phonon and isotope scattering but none by electrons, and wave-like tunnelling between branches, on forces from r²SCAN", "program": "The DFT code, phono3py 4.13 and FourPhonon 1.3, with our own scripts for the force constants", "known_error": "In our test on six metals, against the lattice's part in published calculations that have the electrons' scattering, three came within 15% and three were about 2 to 4 times too high, and four carbides and nitrides that we checked for their high values were 4 to 9 times too high."}, "notes": ["The conductivity is a mean over directions, for the perfect lattice as it is at 0 K, whether or not that survives to this temperature.", "The force constants were fitted to the forces in 128 randomly displaced supercells, without the long-range forces of Born charges, which need a gap.", "In r²SCAN the crystal has no gap, or one of under 0.1 eV. Heat that electrons carry, which is most of a good metal's, is left out, and so is their scattering of phonons. In our test, InAs, InSb and black phosphorus, whose calculated gaps are under 0.1 eV, came within 13% of their measured conductivities. Cu, TiC and θ-TaN came within 15% of the lattice's part in published calculations that have that scattering, but W was 4 times as high. Al was about 2 to 3.5 times as high as published even without it.", "The strongest bonds set the cubic forces' share, which says little of a loosely held atom.", "The carriers' medians are weighted by the heat that each mode carries, and that of the free path needn't be the product of the other two. These medians follow whichever modes still carry the heat, so more scattering can raise them.", "The carriers' speed along a direction is only its part that way, and the figures that name no direction are of the mean.", "Branches are counted from the lowest at each wavevector.", "The phonons' mesh has 3,887 wavevectors, and a listed mode's share of the heat is that of all its equivalent wavevectors together. The modes nearest Γ also stand for the longer waves that the mesh misses, so their shares, and those of the lowest frequencies, depend on the mesh. The four-phonon rates are sampled at random, so the lifetime and share of a mode that is scattered mostly that way can be far off.", "The grains' walls are taken to scatter every phonon.", "The heat capacity and the diffusivity too are the vibrations' alone.", "The supercells' electrons are smeared by 0.2 eV, which weakens any anomaly that comes from the Fermi surface.", "Wavevectors q are in the reciprocal axes of the conventional cell.", "The values leave out spin–orbit coupling."], "caution": "Some of these results are doubtful; see the notes after them.", "structure": {"cell": {"a": 4.456, "b": 2.766, "c": 4.827}, "sites": [["W", "2e", 0.25, 0, 0.1724], ["Ir", "2f", 0.25, 0.5, 0.6768]], "relaxed_in": "r²SCAN", "starting_structure": "a measured one from the Crystallography Open Database"}, "values": {"conductivity_W_per_m_K": 17, "conductivity_by_axis_W_per_m_K": {"a": 18, "b": 24, "c": 11}, "isotopically_pure_conductivity_W_per_m_K": 18, "conductivity_in_100_nm_grains_W_per_m_K": 13, "lattice_thermal_diffusivity_mm2_per_s": 6.4, "isochoric_heat_capacity_MJ_per_m3_K": 2.75, "heat_carriers": {"median_free_path_nm": 24, "median_speed_km_per_s": 1.7, "median_lifetime_ps": 14, "percent_of_heat_capacity_that_carries_half_the_heat": 10}, "heat_carriers_along_the_best_direction": {"median_speed_km_per_s": 1.5, "median_lifetime_ps": 15, "percent_of_heat_capacity_that_carries_half_the_heat": 5.6}, "heat_carriers_along_the_worst_direction": {"median_speed_km_per_s": 1.4, "median_lifetime_ps": 15, "percent_of_heat_capacity_that_carries_half_the_heat": 2.6}, "frequency_below_which_heat_is_carried_cm-1": {"50%": 121, "90%": 158}, "percent_of_heat_by_frequency_cm-1": {"0 to 40": 8, "40 to 60": 5, "60 to 80": 6, "80 to 100": 9, "100 to 120": 21, "120 to 140": 25, "140 to 160": 18, "160 to 180": 6, "over 180": 3}, "percent_of_heat_by_branch": {"1": 13, "2": 14, "3": 18, "4": 14, "5": 13, "6": 9, "7 to 12": 20}, "modes_that_carry_the_most_heat": [{"branch": 3, "at": "q = (0, 0, 1/13)", "equivalent_wavevectors": 2, "frequency_cm-1": 28, "speed_km_per_s": 5.3, "lifetime_ps": 75, "percent_of_heat": 0.8}, {"branch": 3, "at": "q = (1/13, 1/23, 1/13)", "equivalent_wavevectors": 8, "frequency_cm-1": 49, "speed_km_per_s": 5.2, "lifetime_ps": 19, "percent_of_heat": 0.7}, {"branch": 3, "at": "q = (0, 1/23, 1/13)", "equivalent_wavevectors": 4, "frequency_cm-1": 39, "speed_km_per_s": 5.1, "lifetime_ps": 35, "percent_of_heat": 0.6}, {"branch": 3, "at": "q = (0, 1/23, 0)", "equivalent_wavevectors": 2, "frequency_cm-1": 29, "speed_km_per_s": 5.5, "lifetime_ps": 46, "percent_of_heat": 0.6}, {"branch": 3, "at": "q = (1/13, 0, 1/13)", "equivalent_wavevectors": 4, "frequency_cm-1": 42, "speed_km_per_s": 5.2, "lifetime_ps": 26, "percent_of_heat": 0.5}, {"branch": 3, "at": "q = (1/13, 0, 0)", "equivalent_wavevectors": 2, "frequency_cm-1": 32, "speed_km_per_s": 5.5, "lifetime_ps": 36, "percent_of_heat": 0.5}, {"branch": 3, "at": "q = (1/13, 1/23, 0)", "equivalent_wavevectors": 4, "frequency_cm-1": 42, "speed_km_per_s": 5.3, "lifetime_ps": 22, "percent_of_heat": 0.5}, {"branch": 3, "at": "q = (1/13, 3/23, 1/13)", "equivalent_wavevectors": 8, "frequency_cm-1": 93, "speed_km_per_s": 4.9, "lifetime_ps": 16, "percent_of_heat": 0.4}], "heat_capacity_weighted_anharmonic_linewidth_percent_of_frequency": 0.46, "cubic_forces_at_classical_thermal_displacements_percent_of_harmonic": 16, "four_phonon_percent_of_heat_carrying_phonons_scattering": 31, "tunnelling_percent_of_conductivity": 0}, "ground_state": {"method": "r²SCAN", "program": "dft", "energy_above_hull_meV_per_atom": 0, "magnetic_order": "none"}, "notes_on_the_results": {"notes": ["Its phonons live so long that scattering by electrons, which is left out, may well dominate. So the conductivity may be several times too high, and fall too fast with temperature.", "The conductivity would be 81% higher without four-phonon scattering, and 8% lower in the relaxation-time approximation. The rise without four-phonon scattering is more than those collisions' share suggests, partly since it rests on modes with little other scattering, which are sampled coarsely.", "Our own correction for the longest sound waves, which phono3py's mesh samples poorly, gives 3% of the conductivity.", "A separate calculation of its harmonic spectrum, by frozen waves, found no imaginary mode at its own wavevectors."]}, "run_times": {"this_property": ["Drawing of randomly displaced supercells: 1 s on 4 vCPUs (AMD EPYC).", "r²SCAN single point, 116 runs: from 8 s (20 atoms, 60 k-points) to 1.8 min (32 atoms, 100 k-points) on 16 vCPUs, summing to 46 min.", "r²SCAN single point, 16 runs (16 atoms): from 17 s (4×4×4 k-mesh) to 68 s (80 k-points) on 4 vCPUs, summing to 11 min.", "phono3py and FourPhonon, phonon Boltzmann transport with three-phonon scattering and randomly sampled four-phonon processes, after a fit of force constants to given forces (4 atoms, 3,887 three-phonon q-points): 4.7 min on 16 vCPUs (Intel Xeon).", "Together these used 14 vCPU-hours."]}}